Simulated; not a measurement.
{"formula": "NaCoZr2F11", "space_group": "C2/m", "property": "phonon spectrum", "method": {"name": "harmonic phonons by finite displacements in r²SCAN+U", "program": "Our DFT code for the forces and phonopy 4.13 for the interpolation, with our own scripts for the force constants and sums", "known_error": "In our tests of r²SCAN, 11 of 136 crystals with a measured structure had an imaginary mode, and in 7 crystals whose lowest mode was at 20i to 73i cm⁻¹, VASP's lay within 9 cm⁻¹ of it."}, "notes": ["The force constants are from frozen waves at 8 distinct wavevectors, on a superlattice that is at least 11 Å across.", "Its magnetic state has less symmetry than its space group, as has any distortion that comes with it, which can split modes, and where it makes two kinds of one named point, the softer is listed.", "The LO–TO splitting is from Born charges and ε∞ found by perturbation theory in our DFT code with PBEsol+U, on the crystal as relaxed in PBEsol+U, with a U of 3.32 eV on Co, so the longitudinal modes and the highest frequency are less sure than the rest.", "The optical frequencies at Γ are without the shift of the longitudinal modes.", "The zone's boundary is listed only where a wave doubles the cell.", "The dispersion's lines are in the reciprocal axes of the conventional cell, and run from Γ up to the wave that doubles the primitive cell. A point with * is interpolated, which is least sure for the lowest branches, and can make a real mode imaginary. At ζ = 0 the longitudinal modes have their shift for that direction. The moments make some equivalent directions unlike. Each line is only one of those, and its indices don't say which.", "A negative frequency is an imaginary one.", "Wavevectors q are in the reciprocal axes of the conventional cell.", "The remaining notes are on the crystal's structure and ground state.", "In our tests on five chlorides and bromides, the gap in r²SCAN with a U was up to 1.5 eV too narrow. We have tested no fluoride, whose gap may be several eV too narrow.", "r²SCAN+U can choose the wrong magnetic order, or give one to a crystal that really has none."], "caution": "Some of these results are doubtful; see the notes after them.", "values": {"has_imaginary_modes": true, "most_imaginary_frequency_cm-1": -66, "most_imaginary_at": "q = (1/2, 1/2, 1/2)", "highest_frequency_cm-1": 671, "optical_frequencies_at_gamma_cm-1": [-60, 17, 41, 79, 82, 92, 113, 116, 134, 138, 139, 145, 175, 182, 197, 203, 206, 216, 217, 220, 228, 240, 248, 269, 287, 300, 303, 333, 353, 379, 401, 406, 434, 439, 445, 467, 500, 520, 551, 583, 608, 629], "highest_longitudinal_frequency_at_gamma_cm-1": 671, "frequencies_at_zone_boundary_cm-1": {"q = (1/2, 1/2, 1/2)": [-66, 39, 63, 72, 83, 86, 92, 97, 111, 114, 135, 136, 143, 148, 167, 172, 186, 203, 207, 208, 212, 217, 225, 226, 234, 246, 276, 291, 296, 298, 306, 332, 391, 410, 410, 414, 463, 476, 483, 526, 552, 561, 596, 619, 634], "q = (1/2, 1/2, 0)": [-63, 18, 67, 68, 72, 75, 92, 111, 111, 122, 124, 128, 137, 143, 159, 160, 180, 183, 198, 200, 210, 212, 227, 238, 242, 263, 267, 272, 282, 310, 342, 354, 365, 402, 408, 448, 464, 467, 477, 528, 536, 541, 613, 617, 638], "q = (1, 0, 0)": [-59, 24, 40, 43, 68, 95, 96, 100, 109, 118, 128, 133, 146, 149, 153, 156, 179, 184, 194, 196, 201, 213, 217, 231, 233, 243, 268, 300, 311, 325, 336, 354, 378, 403, 407, 434, 443, 468, 502, 507, 529, 570, 576, 617, 632], "q = (1, 0, 1/2)": [-46, 34, 41, 88, 89, 90, 101, 112, 127, 128, 129, 130, 134, 142, 150, 156, 164, 175, 191, 203, 210, 212, 220, 220, 260, 277, 291, 294, 298, 309, 317, 329, 392, 399, 407, 422, 448, 450, 501, 522, 541, 560, 586, 612, 649], "q = (0, 0, 1/2)": [-38, 33, 33, 55, 57, 64, 77, 84, 91, 104, 121, 130, 141, 147, 149, 167, 179, 198, 216, 216, 223, 226, 233, 234, 251, 263, 271, 272, 292, 315, 325, 334, 391, 398, 420, 443, 447, 451, 487, 500, 521, 595, 596, 620, 645]}, "dispersion_cm-1": {"(ζ, 0, 0)": {"ζ = 0": [-59, 0, 0, 0, 17, 41, 79, 82, 92, 114, 116, 134, 138, 139, 145, 175, 182, 197, 203, 206, 217, 220, 228, 240, 248, 253, 269, 289, 300, 303, 333, 353, 379, 401, 406, 434, 439, 445, 468, 520, 520, 583, 608, 620, 671], "ζ = 1/2*": [-58, 24, 31, 35, 68, 74, 84, 103, 105, 108, 122, 127, 134, 137, 145, 156, 175, 185, 201, 202, 212, 221, 224, 235, 241, 268, 279, 287, 301, 307, 336, 353, 378, 402, 408, 434, 441, 461, 474, 515, 534, 559, 604, 622, 651], "ζ = 1": [-59, 24, 40, 43, 68, 95, 96, 100, 109, 118, 128, 133, 146, 149, 153, 156, 179, 184, 194, 196, 201, 213, 217, 231, 233, 243, 268, 300, 311, 325, 336, 354, 378, 403, 407, 434, 443, 468, 502, 507, 529, 570, 576, 617, 632]}, "(0, ζ, 0)": {"ζ = 0": [-60, 0, 0, 0, 17, 41, 79, 82, 93, 113, 116, 134, 139, 145, 175, 182, 182, 197, 203, 210, 216, 217, 220, 228, 240, 248, 269, 287, 303, 303, 333, 356, 379, 401, 406, 434, 445, 467, 500, 520, 551, 580, 583, 608, 629], "ζ = 1/2*": [-64, 30, 56, 69, 75, 81, 99, 105, 113, 114, 118, 138, 138, 142, 162, 166, 184, 191, 204, 209, 214, 217, 222, 225, 233, 238, 247, 268, 308, 314, 341, 356, 365, 402, 407, 444, 456, 477, 499, 527, 543, 556, 585, 618, 627], "ζ = 1": [-59, 24, 40, 43, 68, 95, 96, 100, 109, 118, 128, 133, 146, 149, 153, 156, 179, 184, 194, 196, 201, 213, 217, 231, 233, 243, 268, 300, 311, 325, 336, 354, 378, 403, 407, 434, 443, 468, 502, 507, 529, 570, 576, 617, 632]}, "(0, 0, ζ)": {"ζ = 0": [-50, 0, 0, 0, 17, 51, 79, 82, 92, 114, 116, 134, 138, 139, 165, 175, 182, 201, 203, 206, 217, 218, 228, 232, 240, 248, 269, 288, 300, 333, 339, 353, 379, 401, 434, 439, 439, 445, 493, 500, 520, 583, 608, 617, 640], "ζ = 1/4*": [-44, 26, 31, 33, 53, 72, 72, 81, 97, 103, 104, 135, 140, 143, 168, 168, 170, 201, 204, 214, 216, 223, 236, 239, 245, 255, 266, 283, 297, 322, 337, 339, 388, 397, 426, 441, 446, 447, 490, 500, 521, 587, 604, 619, 642], "ζ = 1/2": [-38, 33, 33, 55, 57, 64, 77, 84, 91, 104, 121, 130, 141, 147, 149, 167, 179, 198, 216, 216, 223, 226, 233, 234, 251, 263, 271, 272, 292, 315, 325, 334, 391, 398, 420, 443, 447, 451, 487, 500, 521, 595, 596, 620, 645]}}, "density_of_states": {"bin_width_cm-1": 40, "percent_of_modes": [3, 6, 11, 11, 8, 13, 7, 7, 4, 3, 5, 6, 2, 5, 3, 5, 1], "percent_imaginary": 2.2}, "mean_frequency_cm-1": null, "zero_point_energy_meV_per_atom": null, "vibrational_entropy_J_per_K_mol_atoms": null, "isochoric_heat_capacity_J_per_K_mol_atoms": null}, "structure": {"cell": {"a": 9.134, "b": 6.704, "c": 7.792, "beta": 116.32}, "sites": [["Na", "2a", 0, 0, 0], ["Co", "2c", 0, 0, 0.5], ["Zr", "4i", 0.4943, 0, 0.7646], ["F", "2d", 0, 0.5, 0.5], ["F", "4g", 0, 0.328, 0], ["F", "4i", 0.2467, 0, 0.6502], ["F", "4i", 0.2672, 0, 0.1078], ["F", "8j", 0.0167, 0.2039, 0.3109]], "relaxed_in": "r²SCAN+U (U = 2.3 eV on Co)", "starting_structure": "a measured one from the Crystallography Open Database"}, "ground_state": {"method": "r²SCAN+U", "program": "our DFT code", "energy_above_hull_meV_per_atom": 6, "magnetic_order": "antiferromagnetic", "kind_of_order_is_decided_in_this_method": false}, "notes_on_the_results": {"notes": ["There are imaginary modes at 8 of the 8 wavevectors that were calculated. The lowest calculated mode is 66i cm⁻¹ at q = (1/2, 1/2, 1/2). It has 94% of its kinetic energy on Na, and moves the atoms mostly along c. Na moves furthest. So the crystal would distort at 0 K, unless zero-point motion prevents it. Heat can make such a structure stable, which harmonic phonons can't show.", "The sums over the modes don't count as values, since they need every mode to be real. With every imaginary mode, which is 2.2% of all, taken as a real one of the same size, the sums over the zone give a mean frequency of 270 cm⁻¹, a zero-point energy of 50.1 meV per atom, and at 298 K an entropy of 26.5 and a heat capacity of 21.0 J/(K·mol of atoms). The lowest gap in the spectrum runs from 356 to 365 cm⁻¹.", "The forces are those of its calculated antiferromagnetic order at 0 K.", "The remaining notes are on the crystal's structure and ground state.", "The magnetic order is undecided, since the lowest states are too close to rank with confidence.", "The gap depends on the order: in r²SCAN+U and on the same k-points, another state, with a net moment of 3.0 μB per formula unit, has a gap that is 0.06 eV narrower."]}, "run_times": {"this_property": ["Our DFT code, r²SCAN+U single point, 226 runs (spin-polarised): from 18 s to 2.0 min (both of those: 30 atoms, 32 k-points) on 16 vCPUs, summing to 3.4 h.", "Our DFT code, PBEsol+U single point, 3 runs (30 atoms, spin-polarised): from 10 s (24 k-points) to 37 s (96 k-points) on 16 vCPUs (AMD EPYC), summing to 61 s.", "Our DFT code, PBEsol+U search for the lowest filling of the orbitals (30 atoms, 6 k-points, spin-polarised, light settings): 2.1 min on 4 vCPUs (AMD EPYC).", "Our DFT code, PBEsol+U relaxation (30 atoms, 24 k-points, spin-polarised, 5 steps): 17 s on 16 vCPUs (AMD EPYC).", "Our DFT code, PBEsol+U single point with band energies, 2 runs (30 atoms, 96 k-points, spin-polarised): 54 s (bands at 115 k-points) and 1.9 min (bands at 78 k-points) on 16 vCPUs.", "Our DFT code, PBEsol+U DFPT permittivity and Born charges with their ground state (30 atoms, 24 k-points, further k-points of its own for the field's response, spin-polarised): 4.9 min on 16 vCPUs (AMD EPYC).", "phonopy, phonon spectrum and thermal properties from given force constants (15 atoms): 9 s on 4 vCPUs (AMD EPYC).", "phonopy, phonon density of states from given force constants (15 atoms): 5 s on 4 vCPUs (AMD EPYC).", "phonopy, phonon dispersion from given force constants (15 atoms): 2 s on 4 vCPUs (AMD EPYC).", "Together these used 57 vCPU-hours."]}}